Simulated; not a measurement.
{"formula": "Na2HgS2", "space_group": "Pbca", "property": "orbital make-up of the electronic states", "method": {"name": "r²SCAN, with Löwdin's projections of the states", "program": "our DFT code", "known_error": "In our tests on 61 crystals, our DFT code and VASP agreed within 0.05 eV on a centre and 1 point on a share nine times in ten, but another choice of orbitals often changes a share by 10 to 60% of itself, and typically moves a centre by 0.1 eV, or by 0.3 for an early metal's d and 0.7 for a metal's p."}, "notes": ["Our DFT code projects the states on free atoms' orbitals, made orthogonal by Löwdin's method, and our own script averages over energy, so counts and shares are approximate.", "A shell's centre is the mean energy of the middle 80% of its filled states, over all its element's atoms, and its marks are the means around their 10% and 90% points. Its count includes its share of the bonds, so a formally empty shell has one too.", "Energies are from the valence-band top, and states are counted down to −17 eV. A shell may have gaps between its marks, so its centre is a mean and needn't be a level. Weight in a distant band can pull a mark far out, and the centre too.", "The shares of the highest filled and the lowest empty state are means over any states that are degenerate with them. Those within 0.3 eV can differ, since a flatter band nearby can outweigh that state.", "These states are calculated without spin–orbit coupling, which would split Hg 5d.", "The remaining notes are on the crystal's structure and ground state.", "The gap in r²SCAN is typically 20 to 30% too narrow, by our tests."], "caution": "Some of these results are doubtful; see the notes after them.", "structure": {"cell": {"a": 7.287, "b": 18.172, "c": 7.476}, "sites": [["Na", "8c", 0.0009, 0.0554, 0.2299], ["Na", "8c", 0.1706, 0.6959, 0.0455], ["Hg", "8c", 0.2283, 0.111, 0.6528], ["S", "8c", 0.2017, 0.1781, 0.3889], ["S", "8c", 0.2439, 0.549, 0.9244]], "relaxed_in": "r²SCAN", "starting_structure": "a calculated one from the Materials Project"}, "values": {"filled_shells": {"Hg 5d": {"electrons_per_atom": 9.9, "centre_eV": -6.34, "lower_mark_eV": -6.7, "upper_mark_eV": -5.8}, "S 3p": {"electrons_per_atom": 5.2, "centre_eV": -1.23, "lower_mark_eV": -3.6, "upper_mark_eV": -0.3}}, "shares_within_0.3_eV_of_the_valence_band_top_percent": {"S 3p": 94, "Hg 5d": 4, "the rest": 2}, "shares_within_0.3_eV_of_the_conduction_band_bottom_percent": {"S 3p": 35, "Hg 5d": 6, "the rest": 59}, "shares_of_the_highest_filled_state_percent": {"S 3p": 95, "Hg 5d": 4, "the rest": 1}, "shares_of_the_lowest_empty_state_percent": {"S 3p": 31, "Hg 5d": 8, "the rest": 61}}, "ground_state": {"method": "r²SCAN", "program": "our DFT code", "energy_above_hull_meV_per_atom": 0, "magnetic_order": "none"}, "notes_on_the_results": {"notes": ["The rest of the states lies in shells that aren't named, such as most elements' outer s, or in no orbital, as between the atoms. At the conduction-band bottom it is so large that the named shells are a poor description. Most metals' empty p shells aren't projected on, so their neighbours' counts and shares take in part of that weight."]}, "run_times": {"this_property": ["Our DFT code, r²SCAN single point with density of states (40 atoms, 48 k-points, 192-point k-mesh for the density of states): 3.0 min on 16 vCPUs (AMD EPYC)."]}}